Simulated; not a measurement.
{"material": "Au(111) on CaTiO₃(001) (orthorhombic perovskite structure)", "family": "metal films on oxides and halides", "design": {"metal": "Au(111)", "substrate": "CaTiO3(001)"}, "interface": "Au(111) on CaTiO₃(001) (orthorhombic perovskite structure)", "metal_structure": "fcc", "model": "A clean film on a clean face, at 0 K. It is strained to a common cell with at least six of its atoms to a layer, and never to a smaller one or a multiple of that, even where the two lattices match, so it usually meets the face at many different sites. The work of adhesion is the work to part them, or twice the metal's surface energy if that is less. The contact angle follows from it by the Young–Dupré equation.", "method": "r²SCAN+rVV10 with PAW at 450 eV, in the DFT code. The learned potential PET-MAD searched for the face's reconstruction and the film's placing, and DFT relaxed the lowest that it found, with the ceramic's lower half held and the film's outer layers rigid. There is no dipole correction. Each material's crystal and surface energy, and an insulator's band edges, were calculated once beforehand, and aren't among this design's timed runs.", "check_against_measurements": {"summary": "The work of adhesion was compared with published wetting, mostly read at second hand (Harding 1970, Ogino 1973, Li 1992, Gladkikh 2015, and others). Nearly all is of liquid drops, whose works were divided by 0.78, the median ratio of the liquids' measured tensions to the calculated surface energies. On 46 pairs, changes were 0.73 J/m² off, against 0.84 for predicting none, but changes of substrate alone were no better than predicting none, and Fe, Co and Ni on silica came out about 1 J/m² too low. So the least change is supported only for a change of metal. A single contact angle, fitted to all pairs, does better, at 0.60. Pairs that reacted in the laboratory were left out, though some are allowed here, such as Ti on MgO. The angle was not scored, and the height and the barrier are unchecked. Three pairs that were found later, on Y₂O₃ and BaTiO₃, were missed by 0.4 to 0.6 J/m², and leave those figures nearly as they are. Only 16 of the listed crystals were compared, so the rest are unchecked, as are films of Sb, Bi and compounds.", "properties": {"work of adhesion": {"bar": "missed, with an error in a change of 0.73 J/m² where at most 0.45 was allowed, and 73% of signs right where 80% were needed", "least_change_taken_as_resolved": "0.8 J/m²"}}, "failed": {"a work of adhesion's change between two substrates": "an error in a change of 0.68 J/m², against a bar of 0.45 and 0.60 for predicting no change"}}, "warnings": ["A barrier below about 1 eV may be no barrier at all, since r²SCAN's Fermi level stops near its own conduction edge, which lies up to 0.8 eV below HSE06's.", "There is no Hubbard U, and no spin unless the metal is a magnet, so electrons that pass to the oxide's cations are poorly described."], "work_of_adhesion_J_per_m2": 0.72, "work_to_part_J_per_m2": 0.72, "work_to_part_before_sides_relax_J_per_m2": 0.79, "work_to_part_by_PET_MAD_J_per_m2": 0.27, "given_back_as_sides_relax_J_per_m2": {"film": 0.02, "ceramic": 0.05}, "contact_angle_degrees": 114, "metal_surface_energy_J_per_m2": 1.22, "ceramic_surface_energy_mean_of_both_faces_J_per_m2": 1.35, "first_layer_above_highest_ceramic_atom_angstrom": 2.29, "first_layer_to_nearest_ceramic_atom": {"Au–O": {"least_angstrom": 2.34, "mean_angstrom": 2.94, "film_atoms": 11, "film_atoms_near_the_least": 4, "near_means_within_angstrom": 0.35}, "Au–Ca": {"least_angstrom": 3.04, "mean_angstrom": 3.56, "film_atoms": 11, "film_atoms_near_the_least": 3, "near_means_within_angstrom": 0.35}, "Au–Ti": {"least_angstrom": 3.33, "mean_angstrom": 3.77, "film_atoms": 11, "film_atoms_near_the_least": 5, "near_means_within_angstrom": 0.35}}, "in_the_top_angstrom_of_a_cell_of_the_bare_face": "4 O, 2 Ca and 2 Ti", "area_angstrom2": 82.7, "film_principal_strains": [0.0527, -0.0191], "angle_as_laid_between_film_shortest_in_plane_bond_and_face_shortest_repeat_degrees": 13.1, "k_mesh": [4, 3, 1], "electron_barrier_with_HSE06_edges_eV": 0.96, "ceramic_HSE06_gap_on_its_mesh_eV": 3.94, "barrier_range_over_the_middle_atoms_eV": 0.55, "barrier_definition": "The bulk's HSE06 conduction edge, lined up on the electrostatic potential at the slab's middle atoms, less the slab's r²SCAN+rVV10 Fermi level. The range is the span of those atoms' line-ups. That span is between single sites of a thin, relaxed slab, and isn't the mean's error. In 173 test designs the innermost atoms alone moved the mean by at most about 0.25 eV.", "bulk_HSE06_and_r2SCAN_edges_seconds_on_16_CPUs": 83, "crystals": ["CaTiO₃ is indexed in Pnma, with a = 5.435 Å, b = 7.608 Å, c = 5.350 Å, as DFT relaxed it. It started from the Crystallography Open Database's entry 1567488, which PET-MAD relaxed first."], "structure_relaxed_by_PET_MAD": {"cell_angstrom": [[0.0, 7.608, 0.0], [-10.869, 0.0, 0.0], [0.0, 0.0, 30.476]], "elements": ["O", "O", "O", "O", "O", "O", "Ca", "Ca", "Ti", "Ti", "Ti", "Ti", "Ca", "Ca", "O", "O", "O", "O", "O", "O", "O", "O", "O", "O", "O", "O", "Ca", "Ca", "Ti", "Ti", "Ti", "Ti", "Ca", "Ca", "O", "O", "O", "O", "O", "O", "O", "O", "O", "O", "O", "O", "Ca", "Ca", "Ti", "Ti", "Ti", "Ti", "Ca", "Ca", "O", "O", "O", "O", "O", "O", "O", "O", "O", "O", "O", "O", "Ca", "Ca", "Ti", "Ti", "Ti", "Ti", "Ca", "Ca", "O", "O", "O", "O", "O", "O", "Au", "Au", "Au", "Au", "Au", "Au", "Au", "Au", "Au", "Au", "Au", "Au", "Au", "Au", "Au", "Au", "Au", "Au", "Au", "Au", "Au", "Au", "Au", "Au", "Au", "Au", "Au", "Au", "Au", "Au", "Au", "Au", "Au", "Au", "Au", "Au", "Au", "Au", "Au", "Au", "Au", "Au", "Au", "Au"], "positions_angstrom": [[-0.917, 3.744, 5.5], [-6.352, 3.744, 5.5], [-0.917, 0.058, 5.5], [-6.352, 0.058, 5.5], [-2.886, 5.705, 5.98], [-8.32, 5.705, 5.98], [-5.208, 1.901, 6.401], [-10.643, 1.901, 6.401], [-2.404, 7.555, 6.432], [-7.839, 7.555, 6.432], [-2.404, 3.855, 6.432], [-7.839, 3.855, 6.432], [-10.681, 5.705, 6.199], [-5.246, 5.705, 6.199], [-2.844, 1.901, 6.447], [-8.278, 1.901, 6.447], [-4.314, 3.99, 7.495], [-9.748, 3.99, 7.495], [-4.314, 7.42, 7.495], [-9.749, 7.42, 7.495], [-1.641, 4.058, 8.058], [-7.075, 4.058, 8.058], [-1.641, 7.352, 8.058], [-7.075, 7.352, 8.058], [-0.138, 1.902, 8.684], [-5.572, 1.902, 8.684], [-2.866, 5.705, 9.132], [-8.301, 5.705, 9.132], [-5.295, 0.014, 9.054], [-10.73, 0.014, 9.054], [-5.295, 3.789, 9.054], [-10.73, 3.789, 9.054], [-2.463, 1.901, 9.134], [-7.897, 1.901, 9.134], [-5.307, 5.705, 9.452], [-10.742, 5.705, 9.452], [-3.856, 3.496, 10.22], [-9.291, 3.496, 10.22], [-3.856, 0.308, 10.22], [-9.291, 0.308, 10.22], [-1.131, 3.513, 10.718], [-6.567, 3.515, 10.717], [-1.133, 0.291, 10.713], [-6.568, 0.289, 10.713], [-2.6, 5.704, 11.44], [-8.039, 5.705, 11.438], [-5.167, 1.899, 11.74], [-10.602, 1.899, 11.751], [-2.579, 0.007, 11.868], [-8.017, 0.007, 11.869], [-2.578, 3.793, 11.869], [-8.02, 3.793, 11.868], [-0.138, 5.706, 11.737], [-5.581, 5.708, 11.734], [-2.845, 1.903, 12.231], [-8.275, 1.904, 12.231], [-4.385, 4.046, 12.829], [-9.828, 4.038, 12.817], [-4.388, 7.369, 12.817], [-9.824, 7.372, 12.815], [-1.655, 4.01, 13.463], [-7.076, 4.022, 13.454], [-1.642, 7.395, 13.45], [-7.079, 7.397, 13.451], [-0.14, 1.896, 14.35], [-5.584, 1.907, 14.348], [-2.535, 5.711, 14.851], [-7.961, 5.702, 14.869], [-5.172, 7.575, 14.422], [-10.605, 7.56, 14.427], [-5.197, 3.855, 14.416], [-10.605, 3.84, 14.431], [-2.488, 1.92, 14.564], [-7.926, 1.895, 14.566], [-5.564, 5.718, 14.866], [-0.127, 5.703, 14.864], [-3.736, 3.724, 15.46], [-9.125, 3.702, 15.408], [-3.697, 0.114, 15.417], [-9.124, 0.078, 15.412], [-7.255, 4.513, 17.893], [-6.311, 9.384, 17.842], [-5.359, 6.631, 17.899], [-10.272, 5.255, 17.923], [-9.27, 2.472, 17.912], [-8.262, 7.294, 17.888], [-13.14, 5.884, 17.973], [-12.179, 3.133, 17.839], [-11.276, 8.024, 17.861], [-15.178, 3.845, 17.842], [-14.181, 8.641, 17.895], [-6.98, 6.214, 20.259], [-5.946, 3.43, 20.236], [-4.989, 8.276, 20.248], [-9.933, 6.905, 20.25], [-8.932, 4.136, 20.266], [-7.951, 8.986, 20.252], [-12.898, 7.59, 20.29], [-11.896, 4.792, 20.298], [-10.912, 9.655, 20.262], [-14.88, 5.5, 20.236], [-13.886, 2.739, 20.217], [-6.646, 7.863, 22.608], [-5.658, 5.096, 22.608], [-4.669, 2.33, 22.608], [-9.61, 8.554, 22.608], [-8.622, 5.788, 22.608], [-7.634, 3.021, 22.608], [-12.574, 9.246, 22.608], [-11.586, 6.48, 22.608], [-10.598, 3.713, 22.608], [-14.551, 7.171, 22.608], [-13.562, 4.405, 22.608], [-7.304, 4.635, 24.976], [-6.316, 9.476, 24.976], [-5.328, 6.71, 24.976], [-10.269, 5.327, 24.976], [-9.281, 2.56, 24.976], [-8.292, 7.402, 24.976], [-13.233, 6.018, 24.976], [-12.245, 3.252, 24.976], [-11.257, 8.093, 24.976], [-15.209, 3.944, 24.976], [-14.221, 8.785, 24.976]]}, "structure_relaxed_by_DFT": {"cell_angstrom": [[0.0, 7.608, 0.0], [-10.869, 0.0, 0.0], [0.0, 0.0, 30.476]], "elements": ["O", "O", "O", "O", "O", "O", "Ca", "Ca", "Ti", "Ti", "Ti", "Ti", "Ca", "Ca", "O", "O", "O", "O", "O", "O", "O", "O", "O", "O", "O", "O", "Ca", "Ca", "Ti", "Ti", "Ti", "Ti", "Ca", "Ca", "O", "O", "O", "O", "O", "O", "O", "O", "O", "O", "O", "O", "Ca", "Ca", "Ti", "Ti", "Ti", "Ti", "Ca", "Ca", "O", "O", "O", "O", "O", "O", "O", "O", "O", "O", "O", "O", "Ca", "Ca", "Ti", "Ti", "Ti", "Ti", "Ca", "Ca", "O", "O", "O", "O", "O", "O", "Au", "Au", "Au", "Au", "Au", "Au", "Au", "Au", "Au", "Au", "Au", "Au", "Au", "Au", "Au", "Au", "Au", "Au", "Au", "Au", "Au", "Au", "Au", "Au", "Au", "Au", "Au", "Au", "Au", "Au", "Au", "Au", "Au", "Au", "Au", "Au", "Au", "Au", "Au", "Au", "Au", "Au", "Au", "Au"], "positions_angstrom": [[-0.917, 3.744, 5.5], [-6.352, 3.744, 5.5], [-0.917, 0.058, 5.5], [-6.352, 0.058, 5.5], [-2.886, 5.705, 5.98], [-8.32, 5.705, 5.98], [-5.208, 1.901, 6.401], [-10.643, 1.901, 6.401], [-2.404, 7.555, 6.432], [-7.839, 7.555, 6.432], [-2.404, 3.855, 6.432], [-7.839, 3.855, 6.432], [-10.681, 5.705, 6.199], [-5.246, 5.705, 6.199], [-2.844, 1.901, 6.447], [-8.278, 1.901, 6.447], [-4.314, 3.99, 7.495], [-9.748, 3.99, 7.495], [-4.314, 7.42, 7.495], [-9.749, 7.42, 7.495], [-1.641, 4.058, 8.058], [-7.075, 4.058, 8.058], [-1.641, 7.352, 8.058], [-7.075, 7.352, 8.058], [-0.138, 1.902, 8.684], [-5.572, 1.902, 8.684], [-2.866, 5.705, 9.132], [-8.301, 5.705, 9.132], [-5.295, 0.014, 9.054], [-10.73, 0.014, 9.054], [-5.295, 3.789, 9.054], [-10.73, 3.789, 9.054], [-2.463, 1.901, 9.134], [-7.897, 1.901, 9.134], [-5.307, 5.705, 9.452], [-10.742, 5.705, 9.452], [-3.856, 3.496, 10.22], [-9.291, 3.496, 10.22], [-3.856, 0.308, 10.22], [-9.291, 0.308, 10.22], [-1.13, 3.508, 10.71], [-6.567, 3.51, 10.705], [-1.131, 0.295, 10.707], [-6.565, 0.292, 10.702], [-2.604, 5.704, 11.437], [-8.044, 5.704, 11.432], [-5.171, 1.9, 11.753], [-10.607, 1.896, 11.77], [-2.581, 0.012, 11.856], [-8.021, 0.01, 11.849], [-2.582, 3.793, 11.85], [-8.027, 3.793, 11.843], [-0.153, 5.708, 11.753], [-5.594, 5.714, 11.745], [-2.845, 1.902, 12.221], [-8.275, 1.903, 12.213], [-4.384, 4.052, 12.82], [-9.819, 4.043, 12.813], [-4.378, 7.365, 12.817], [-9.812, 7.363, 12.818], [-1.644, 4.006, 13.447], [-7.067, 4.02, 13.433], [-1.626, 7.393, 13.437], [-7.062, 7.399, 13.426], [-0.106, 1.889, 14.304], [-5.565, 1.911, 14.303], [-2.534, 5.71, 14.803], [-7.964, 5.693, 14.797], [-5.168, 7.582, 14.417], [-10.593, 7.556, 14.432], [-5.199, 3.856, 14.401], [-10.598, 3.833, 14.426], [-2.461, 1.924, 14.534], [-7.911, 1.89, 14.523], [-5.554, 5.725, 14.845], [-0.104, 5.696, 14.845], [-3.716, 3.724, 15.414], [-9.108, 3.678, 15.387], [-3.675, 0.139, 15.394], [-9.082, 0.067, 15.387], [-7.265, 4.466, 17.728], [-6.36, 9.355, 17.64], [-5.441, 6.598, 17.703], [-10.326, 5.244, 17.741], [-9.318, 2.456, 17.721], [-8.294, 7.258, 17.693], [-13.144, 5.812, 17.829], [-12.207, 3.095, 17.631], [-11.345, 8.007, 17.644], [-15.215, 3.799, 17.666], [-14.219, 8.549, 17.701], [-7.014, 6.207, 20.038], [-5.943, 3.404, 20.018], [-5.006, 8.263, 20.013], [-9.957, 6.91, 20.011], [-8.955, 4.134, 20.029], [-7.975, 8.99, 20.013], [-12.917, 7.574, 20.061], [-11.898, 4.754, 20.087], [-10.923, 9.635, 20.027], [-14.907, 5.496, 20.006], [-13.896, 2.716, 19.978], [-6.654, 7.879, 22.318], [-5.666, 5.112, 22.318], [-4.678, 2.346, 22.318], [-9.619, 8.57, 22.318], [-8.63, 5.804, 22.318], [-7.642, 3.038, 22.318], [-12.583, 9.262, 22.318], [-11.595, 6.496, 22.318], [-10.607, 3.729, 22.318], [-14.559, 7.187, 22.318], [-13.571, 4.421, 22.318], [-7.313, 4.651, 24.685], [-6.325, 9.493, 24.685], [-5.337, 6.726, 24.685], [-10.277, 5.343, 24.685], [-9.289, 2.576, 24.685], [-8.301, 7.418, 24.685], [-13.242, 6.035, 24.685], [-12.254, 3.268, 24.685], [-11.266, 8.109, 24.685], [-15.218, 3.96, 24.685], [-14.23, 8.801, 24.685]]}, "run_times": ["search of a film's placings with PET-MAD (124 atoms): 69 s on 16 vCPUs (AMD EPYC).", "r²SCAN+rVV10 relaxation of a slab, 5 runs (44 to 124 atoms): 78 to 512 s each on 16 vCPUs (AMD EPYC, Intel Xeon).", "r²SCAN+rVV10 levels of a slab (124 atoms): 139 s on 16 vCPUs (AMD EPYC)."]}